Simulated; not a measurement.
{"formula": "YbOs2Si2", "space_group": "I4/mmm", "property": "vacancy", "of": {"defect": "Yb vacancy", "charge": 0}, "method": {"name": "r²SCAN supercell, relaxed in a fixed cell", "program": "dft", "known_error": "In 25 pure metals the vacancy's energy was 0.3 eV from the measured one on average and up to 1.1 eV off; no alloy or metallic compound was checked, and of magnetic compounds only two oxides, whose O vacancies were 0.3 and 0.9 eV too high."}, "notes": ["It is in an antiferromagnetic supercell of 60 atoms that repeats every 10.0 Å.", "Without a U, a semilocal functional misjudges the 4f shell of Yb. So a vacancy that changes the number of 4f electrons may be 1 eV or more off, and in an oxide one that adds to them is probably too cheap.", "In the compound the chemical potential of Yb is at most its element's, and wherever it is lower, the vacancy costs less by as much.", "The values leave out spin–orbit coupling.", "The remaining notes are on the crystal's structure and ground state.", "r²SCAN binds trivalent Yb too weakly, by about 0.6 eV for each Yb atom beyond its usual error, and divalent YbCl₂ by 0.4, in our tests against measurement. It also puts Yb's filled 4f levels too high, which narrows the gap of a compound of divalent Yb or closes it."], "caution": "The crystal's structure or ground state is in some doubt; see the notes after the results.", "values": {"formation_energy_with_its_atom_put_in_its_element_eV": 4.37, "the_same_with_no_atom_moved_eV": 4.42, "element_as": "fcc Yb (space group Fm-3m)", "change_of_net_moment_muB": 0.3}, "structure": {"cell": {"a": 4.154, "c": 9.635}, "sites": [["Yb", "2a", 0, 0, 0], ["Os", "4d", 0, 0.5, 0.25], ["Si", "4e", 0, 0, 0.3706]], "relaxed_in": "r²SCAN", "starting_structure": "a calculated one from the Materials Project"}, "ground_state": {"method": "r²SCAN", "program": "dft", "energy_above_hull_meV_per_atom": 0, "magnetic_order": "antiferromagnetic", "kind_of_order_is_decided_in_this_method": false}, "notes_on_the_results": {"notes": ["Relaxing moves the nearest atoms: 8 Os by 0.01 Å inwards; 10 Si by 0.01 Å inwards on average.", "A learned potential (PET-OMat) gave DFT its first guess, and found no other low minimum by pushing the atoms around this vacancy.", "The remaining notes are on the crystal's structure and ground state.", "The magnetic order is undecided, since the lowest states are too close to rank with confidence. DFT often gives a metal weak moments that the real one lacks, so this one's may not be real.", "Spin–orbit coupling takes the ground state's density of states at the Fermi level from 1.11 to 1.52 per eV per atom. So large a change may come from a sharp peak, and is then unreliable.", "Spin–orbit coupling takes the ground state's largest spin moment from 0.32 to 0.21 μB."]}, "run_times": {"this_property": ["The learned potential PET-OMat, relaxations of a supercell with a vacancy (59 atoms, 1 defect position): 33 s on 16 vCPUs (AMD EPYC).", "r²SCAN relaxation in a fixed cell, 2 runs (18 k-points, spin-polarised, 4 steps): 60 s (60 atoms) and 2.3 min (59 atoms) on 16 vCPUs (Intel Xeon).", "r²SCAN single point, 3 runs (spin-polarised): from 33 s (10 atoms, 864 k-points) to 6.3 min (59 atoms, 144 k-points) on 16 vCPUs (Intel Xeon), summing to 7.7 min.", "r²SCAN single point (10 atoms, 108 k-points, spin-polarised): 20 s on 4 vCPUs (Intel Xeon).", "Together these used 3.1 vCPU-hours.", "Its runs, timed or not, include those on the perfect crystal, but not any shared ones behind its element's energy."]}}